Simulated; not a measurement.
{"formula": "CrF2", "space_group": "P2_1/c", "property": "relaxed structure and ground state", "method": {"name": "OFR2", "program": "VASP 6.6.1", "in_general": "The crystal is relaxed with density functional theory in VASP, a plane-wave PAW code, using OFR2, a meta-GGA functional that takes the density's Laplacian in place of the orbitals' kinetic energy, with spin. DFT starts from a learned potential's guess (PET-MAD or PET-OMat) where that lies near the starting structure, and from the starting structure too where the guess goes far. A few collinear magnetic orders are tried wherever a moment survives, and the relaxation keeps the starting symmetry unless such an order lowers it. All this is at 0 K, for perfectly ordered crystals, without zero-point energy, spin–orbit coupling, a Hubbard U or long-range dispersion forces. VASP gives the energies, forces and stresses, and our own optimiser moves the atoms and the cell, with the stress corrected for the finite cutoff. In our tests 14 of 17 magnets with up to four atoms gave a result, for 4 to 38 core-hours each, and most larger ones hadn't after three hours on 16 CPUs. Its stress missed its energy's slope by enough to move the volumes of elemental H, Mn and Fe by 4 to 5%, and its forces on Zr were noisy by up to 0.08 eV/Å. Two elements that it doesn't take here converged in it to energies that seem too low by over 0.1 eV per atom, and a compound could do the same.", "caveats": ["In our tests this functional took one or more elements, which it isn't run on, to energies that seem too low by over 0.1 eV per atom. A compound could do the same."]}, "values": {"volume_Å3_per_atom": 12.94, "density_g_per_cm3": 3.85, "formation_energy_eV_per_atom": -2.254, "band_gap_eV": 1.41, "least_direct_gap_eV": 1.55, "magnetic_order": "antiferromagnetic", "net_spin_moment_μB_per_formula_unit": 0.0, "largest_atomic_spin_moment_μB": 3.0}, "structure": {"cell": {"a": 3.626, "b": 4.565, "c": 5.444, "beta": 120.55}, "sites": [["Cr", "2a", 0, 0, 0], ["F", "4e", 0.2432, 0.1945, 0.7919]], "relaxed_in": "OFR2", "starting_structure": "a measured one from the Crystallography Open Database", "before_relaxation": {"space_group": "P2_1/c", "cell": {"a": 3.505, "b": 4.718, "c": 5.561, "beta": 122.27}, "sites": [["Cr", "2a", 0, 0, 0], ["F", "4e", 0.253, 0.203, 0.797]]}}, "measured": ["Measured at an unlisted temperature: a = 3.505 Å, b = 4.718 Å, c = 5.561 Å and β = 122.27° (Wyckoff, Crystal Structures, volume 1, 1963; COD 9009095). The relaxed volume is 0.2% smaller. In the measured cell, the relaxed fractional coordinates put every atom within 0.06 Å of its measured place."], "notes_on_the_results": {"notes": ["Relaxed CrF₂: space group P2_1/c, 6 atoms in the primitive cell, 12.94 Å³ per atom, 3.85 g/cm³", "Neighbours: Cr has 6 F (2 at 1.96, 2 at 1.97 and 2 at 2.54 Å). F has 3 Cr (1 at 1.96, 1 at 1.97 and 1 at 2.54 Å, the nearest two 130° apart). The shortest Cr–Cr distance is 3.55 Å.", "The strongest bonds, judged by their lengths, form layers, but the longer bonds between those, of which the shortest is Cr–F at 2.54 Å, add up to enough for the network to count as three-dimensional. They wouldn't if all were about 0.1 Å longer, so calling it three-dimensional says little about how firmly the layers hold.", "Formation energy: −2.254 eV per atom, from antiferromagnetic bcc Cr (space group Im-3m) and F₂ molecules.", "Magnetism: antiferromagnetic, with no net moment. Spins are opposed in half of the Cr–Cr pairs at 3.55 Å and in none at 3.63 Å. The spins form alternating (011) layers, 3.3 Å apart. The moments within atomic spheres, whose radii are about 0.4 of each atom's shortest bond and so grow with it, are Cr ±2.99, F ±0.02 μB.", "This is the lowest state found from ten collinear starts. On the structure relaxed from parallel spins, rougher runs with fewer k-points give the states these energies in meV per Cr, by the share of Cr–Cr pairs that are opposed: this order (half at 3.56 Å, none at 3.61 Å, all at 4.57 Å and all at 4.76 Å), −14.7; half at 3.56 Å, none at 3.61 Å, all at 4.57 Å and none at 4.76 Å, −8.0; all at 3.56 Å, none at 3.61 Å, none at 4.57 Å and none at 4.76 Å, −6.0; half at 3.56 Å, none at 3.61 Å, none at 4.57 Å and all at 4.76 Å, −2.8; parallel, 0. With each relaxed and with the full k-points, this state lies 4.7 meV per Cr below parallel spins. The list leaves out further states, from −0.8 up.", "This order strains the crystal by up to 0.4% and shifts atoms by up to 0.01 Å, which is averaged out in the structure above.", "Band gap (OFR2): 1.41 eV, indirect. The least direct gap is 1.55 eV. That is in the zone of the magnetic cell, which is twice as large as the crystal's primitive cell and folds its bands."]}, "run_times": {"this_calculation": ["VASP, OFR2 single point, 17 runs (spin-polarised, light settings): from 53 s (6 atoms, 60 k-points) to 4.2 min (12 atoms, 36 k-points) on 4 vCPUs, summing to 40 min.", "VASP, OFR2 single point (12 atoms, 144 k-points, spin-polarised): 11 min on 16 vCPUs (AMD EPYC).", "The learned potential PET-OMat, finite-difference Hessian to precondition DFT's relaxation, 6 runs: from 8 s (6 atoms) to 12 s (12 atoms) on 4 vCPUs, summing to 61 s.", "VASP, OFR2 relaxation, 5 runs (spin-polarised): from 3.7 min (6 atoms, 280 k-points, 3 steps) to 24 min (12 atoms, 30 k-points, 4 steps) on 16 vCPUs, summing to 47 min.", "VASP, OFR2 relaxation, 2 runs (12 atoms, 144 k-points, spin-polarised, 3 steps): 7.4 to 25 min each on 32 vCPUs.", "VASP, OFR2 single point with band energies (12 atoms, 144 k-points, bands at 237 k-points, spin-polarised): 11 min on 32 vCPUs (AMD EPYC).", "Together these used 41 vCPU-hours."]}}